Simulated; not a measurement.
{"formula": "LiTl2CrCl6", "space_group": "P-3m1", "property": "Bader charges", "method": {"name": "r²SCAN+U+rVV10 (U = 1 eV on Cr), with Bader's analysis of the density", "program": "our DFT code", "known_error": "In our tests on over 100 crystals, our DFT code's and VASP's mean charges of an element differed by 0.01 e in the median, and by about 0.3 e at most, in perchlorates, where our DFT code's match a calculation with all the electrons."}, "notes": ["A Bader charge is not an oxidation state: in a salt it's usually smaller, and in an alloy it also counts how the atoms share the space.", "Our own script averages the atoms' charges, and gives any maximum of the density on a bond between two like atoms of a non-metal or metalloid to those atoms.", "The values leave out spin–orbit coupling.", "The remaining notes are on the crystal's structure and ground state.", "In our tests on five chlorides and bromides, the gap in r²SCAN with a U was up to 1.5 eV too narrow.", "r²SCAN+U+rVV10 can choose the wrong magnetic order, or give one to a crystal that really has none."], "values": {"mean_charges_e": {"Li": 0.9, "Tl": 0.8, "Cr": 1.64, "Cl": -0.69}, "mean_basin_volumes_Å3": {"Li": 3.3, "Tl": 30.5, "Cr": 8.9, "Cl": 27.4}}, "structure": {"cell": {"a": 6.809, "c": 5.917}, "sites": [["Li", "1a", 0, 0, 0], ["Tl", "2d", "1/3", "2/3", 0.2791], ["Cr", "1b", 0, 0, 0.5], ["Cl", "6i", 0.162, 0.838, 0.7322]], "relaxed_in": "r²SCAN+U+rVV10 (U = 1 eV on Cr)", "starting_structure": "a calculated one, made by putting other elements into a structure from the Materials Project or the Crystallography Open Database and relaxing it with the learned potential PET-OMat"}, "ground_state": {"method": "r²SCAN+U+rVV10", "program": "our DFT code", "energy_above_hull_meV_per_atom": 0, "magnetic_order": "antiferromagnetic"}, "run_times": {"this_property": ["Our DFT code, r²SCAN+U+rVV10 single point with Bader charges (20 atoms, 144 k-points, spin-polarised): 1.8 min on 16 vCPUs (Intel Xeon)."]}}